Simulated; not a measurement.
{"formula": "Cs2Pd(N3)4", "space_group": "P2_1/c", "property": "electric field gradients and quadrupole couplings", "method": {"name": "r²SCAN", "program": "dft", "known_error": "In our tests on 74 crystals, 83 quadrupole couplings of various elements lay typically 10% from the measured ones, and within 25% four times in five, though small ones can be far off."}, "notes": ["The gradients are for atoms at rest. Vzz is the tensor's principal value of largest size. A coupling is the size of eQVzz/h, for the isotope's tabulated quadrupole moment Q (Stone, IAEA, INDC(NDS)-0833, 2021). A site's number counts its element's sites in the structure's order.", "The remaining notes are on the crystal's structure and ground state.", "r²SCAN makes azides too stable beside N₂. So an azide can seem stable though the real one would release energy by giving off N₂.", "The gap in r²SCAN is typically 20 to 30% too narrow, by our tests."], "caution": "Some of these results are doubtful; see the notes after them.", "values": {"sites": {"Cs": {"Vzz_1e21_V_per_m2": 4.3, "asymmetry": 0.71, "isotope": "133Cs", "quadrupole_coupling_size_MHz": 0.357, "highest_NQR_line_MHz": 0.072}, "Pd": {"Vzz_1e21_V_per_m2": null}, "N1": {"Vzz_1e21_V_per_m2": 6.16, "asymmetry": 0.36, "Vzz_axis": "towards a neighbouring N", "isotope": "14N", "quadrupole_coupling_size_MHz": 3.04, "highest_NQR_line_MHz": 2.56}, "N2": {"Vzz_1e21_V_per_m2": 6.14, "asymmetry": 0.39, "Vzz_axis": "towards a neighbouring N", "isotope": "14N", "quadrupole_coupling_size_MHz": 3.03, "highest_NQR_line_MHz": 2.57}, "N3": {"Vzz_1e21_V_per_m2": -1.09, "asymmetry": 0.98, "isotope": "14N", "quadrupole_coupling_size_MHz": 0.541, "highest_NQR_line_MHz": 0.539}, "N4": {"Vzz_1e21_V_per_m2": -3.36, "asymmetry": 0.13, "Vzz_axis": "at 90° to its shortest bond (to N)", "isotope": "14N", "quadrupole_coupling_size_MHz": 1.66, "highest_NQR_line_MHz": 1.3}, "N5": {"Vzz_1e21_V_per_m2": -1.14, "asymmetry": 0.97, "Vzz_axis": "at 15° to its shortest bond (to N)", "isotope": "14N", "quadrupole_coupling_size_MHz": 0.565, "highest_NQR_line_MHz": 0.56}, "N6": {"Vzz_1e21_V_per_m2": -3.22, "asymmetry": 0.1, "Vzz_axis": "at 90° to its shortest bond (to N)", "isotope": "14N", "quadrupole_coupling_size_MHz": 1.59, "highest_NQR_line_MHz": 1.23}}}, "structure": {"cell": {"a": 7.158, "b": 7.331, "c": 11, "beta": 104.83}, "sites": [["Cs", "4e", 0.2901, 0.161, 0.3184], ["Pd", "2a", 0, 0, 0], ["N", "4e", 0.1336, 0.5731, 0.3649], ["N", "4e", 0.1585, 0.6794, 0.6265], ["N", "4e", 0.1928, 0.6685, 0.0993], ["N", "4e", 0.2343, 0.5198, 0.0825], ["N", "4e", 0.2935, 0.6348, 0.3887], ["N", "4e", 0.4471, 0.6945, 0.4025]], "relaxed_in": "r²SCAN", "starting_structure": "a calculated one from the Open Quantum Materials Database"}, "ground_state": {"method": "r²SCAN", "program": "dft", "energy_above_hull_meV_per_atom": 285, "magnetic_order": "none"}, "notes_on_the_results": {"notes": ["In 10²¹ V/m², Vzz comes out as −8.77 (asymmetry 0.23) at Pd. That isn't given as a value, since it's what is left of large parts that cancel, on which our codes have disagreed.", "By Löwdin's projections, N1's p orbital along the axis of Vzz holds 1.13 electrons, and the two across it 1.38 each on average; N2's p orbital along the axis of Vzz holds 1.13 electrons, and the two across it 1.38 each on average; N4's p orbital along the axis of Vzz holds 1.31 electrons, and the two across it 1.18 each on average. These counts move charge from anions to cations, so they compare only between sites with like neighbours, and to about 0.03 electron. In our tests such counts followed large changes of a gradient, but not always those of about 10%.", "Where the asymmetry is near 1, Vzz's sign and axis say little."]}, "run_times": {"this_property": ["r²SCAN single point with electric field gradients (30 atoms, 72 k-points): 15 s on 16 vCPUs (AMD EPYC).", "r²SCAN single point (30 atoms, 72 k-points): 23 s on 16 vCPUs (AMD EPYC).", "Together these used 10 vCPU-minutes."]}}